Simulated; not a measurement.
{"series": "Permittivity and gap: rutile TiO₂ with 2 M for Ti and 1 O vacancy in 8 formula units, in the lowest arrangement found, as a (101) film clamped to the lattice of IrO₂", "what_changes": "M", "about": "These values are gathered from the members' own records, and the series may have further members that aren't given here. A pair of members is compared in the methods that have both. The methods disagree on it if two put it in opposite orders, each by more than any stated margin, and it's otherwise too close to tell if one is within that margin. Signs are counted likewise. A percentage is null where the mean size is within the margin. Agreement between methods doesn't show that they're right.", "quantities": [{"quantity": "1000 over the static permittivity normal to the film", "methods_and_checks": ["DFT in VASP at 0 K, in small ordered cells, from structures that the learned potential PET-MAD proposed. Each functional has its own relaxations. A ferroelectric cell's permittivity is that of one frozen domain. So a dopant or strain that makes it more polar can lower it here, and yet raise it at room temperature, by bringing the Curie point nearer. No such permittivity has a check against measurements. Of the checks against measurements that bear on such cells, r²SCAN+rVV10 passed 1 and missed 4, as the members' records say. It missed the check of changes with doping and alloying. A doped cell is one arrangement in one shape of cell, either of which can decide the sign of a change. Undoped rutile TiO₂ is much too soft here. Its permittivity in r²SCAN+rVV10 is about 270 along a and 440 along c, against a measured 90 and 167 at room temperature, and 115 and 251 at 4 K (Samara and Peercy). So it probably turns polar too readily with strain or dopants. In PBEsol even the stress-free crystal distorts, by its vibration at (½, ½, ¼), which the real one doesn't."], "members": [{"member": "Al", "note": "As the cell repeats, its added Al atoms form endless sheets of sites under 4.7 Å apart. By formal charges, its ions' shifts give a polarisation in µC/cm² of 12.3 in r²SCAN+rVV10, 13.3 in PBEsol and 11.3 in the LDA. Since the film keeps the shear of its dopants' order, lengths in its plane differ by up to 1.2% in r²SCAN+rVV10 from those of an unsheared film on that electrode, whose permittivity could differ by tens of percent. Its own record lists a doubt.", "r²SCAN+rVV10": 16.6, "PBEsol": 14.6, "LDA": 16.6}, {"member": "Ga", "note": "As the cell repeats, its added Ga atoms form endless rows of sites under 4.7 Å apart. By formal charges, its ions' shifts give a polarisation in µC/cm² of 11.1 in r²SCAN+rVV10, 11.9 in PBEsol and 11.4 in the LDA. Since the film keeps the shear of its dopants' order, lengths in its plane differ by up to 1.3% in r²SCAN+rVV10 from those of an unsheared film on that electrode, whose permittivity could differ by tens of percent. Its own record lists a doubt.", "r²SCAN+rVV10": 13.4, "PBEsol": 11.8, "LDA": 13.1}, {"member": "Sc", "note": "As the cell repeats, its added Sc atoms form endless sheets of sites under 4.7 Å apart. By formal charges, its ions' shifts give a polarisation in µC/cm² of 7 in r²SCAN+rVV10, 7.6 in PBEsol and 6 in the LDA. Since the film keeps the shear of its dopants' order, lengths in its plane differ by up to 2.5% in r²SCAN+rVV10 from those of an unsheared film on that electrode, whose permittivity could differ by tens of percent. Its own record lists a doubt.", "r²SCAN+rVV10": 23.8, "PBEsol": 22.5, "LDA": 24.1}, {"member": "Y", "note": "As the cell repeats, its added Y atoms form endless sheets of sites under 4.7 Å apart. By formal charges, its ions' shifts give a polarisation in µC/cm² of 30.1 in r²SCAN+rVV10, 30.5 in PBEsol and 30.9 in the LDA. Since the film keeps the shear of its dopants' order, lengths in its plane differ by up to 4.5% in r²SCAN+rVV10 from those of an unsheared film on that electrode, whose permittivity could differ by tens of percent. Its own record lists a doubt.", "r²SCAN+rVV10": 21.9, "PBEsol": 19.7, "LDA": 22.7}], "agreement": {"margin": 0.4, "all methods": {"on_each_member's_sign": {"agree": 4, "disagree": 0}, "on_each_pair's_order": {"agree": 6, "disagree": 0}}, "PBEsol against r²SCAN+rVV10": {"on_each_member's_sign": {"agree": 4, "disagree": 0}, "on_each_pair's_order": {"agree": 6, "disagree": 0}, "mean_difference": -1.78, "mean_absolute_difference_as_percent_of_the_mean_size": 9.4, "mean_absolute_difference_in_changes_between_members_as_percent_of_their_mean_size": 8.5}, "LDA against r²SCAN+rVV10": {"on_each_member's_sign": {"agree": 4, "disagree": 0}, "on_each_pair's_order": {"agree": 6, "disagree": 0}, "mean_difference": 0.2, "mean_absolute_difference_as_percent_of_the_mean_size": 1.8, "mean_absolute_difference_in_changes_between_members_as_percent_of_their_mean_size": 9.9}}}, {"quantity": "1000 over the mean static permittivity", "methods_and_checks": ["DFT in VASP at 0 K, in small ordered cells, from structures that the learned potential PET-MAD proposed. Each functional has its own relaxations. A ferroelectric cell's permittivity is that of one frozen domain. So a dopant or strain that makes it more polar can lower it here, and yet raise it at room temperature, by bringing the Curie point nearer. No such permittivity has a check against measurements. Of the checks against measurements that bear on such cells, r²SCAN+rVV10 passed 1 and missed 4, as the members' records say. It missed the check of changes with doping and alloying. A doped cell is one arrangement in one shape of cell, either of which can decide the sign of a change. Undoped rutile TiO₂ is much too soft here. Its permittivity in r²SCAN+rVV10 is about 270 along a and 440 along c, against a measured 90 and 167 at room temperature, and 115 and 251 at 4 K (Samara and Peercy). So it probably turns polar too readily with strain or dopants. In PBEsol even the stress-free crystal distorts, by its vibration at (½, ½, ¼), which the real one doesn't."], "members": [{"member": "Al", "note": "As the cell repeats, its added Al atoms form endless sheets of sites under 4.7 Å apart. By formal charges, its ions' shifts give a polarisation in µC/cm² of 12.3 in r²SCAN+rVV10, 13.3 in PBEsol and 11.3 in the LDA. Since the film keeps the shear of its dopants' order, lengths in its plane differ by up to 1.2% in r²SCAN+rVV10 from those of an unsheared film on that electrode, whose permittivity could differ by tens of percent. Its own record lists a doubt.", "r²SCAN+rVV10": 23.1, "PBEsol": 21.5, "LDA": 22.5}, {"member": "Ga", "note": "As the cell repeats, its added Ga atoms form endless rows of sites under 4.7 Å apart. By formal charges, its ions' shifts give a polarisation in µC/cm² of 11.1 in r²SCAN+rVV10, 11.9 in PBEsol and 11.4 in the LDA. Since the film keeps the shear of its dopants' order, lengths in its plane differ by up to 1.3% in r²SCAN+rVV10 from those of an unsheared film on that electrode, whose permittivity could differ by tens of percent. Its own record lists a doubt.", "r²SCAN+rVV10": 13.0, "PBEsol": 12.0, "LDA": 12.4}, {"member": "Sc", "note": "As the cell repeats, its added Sc atoms form endless sheets of sites under 4.7 Å apart. By formal charges, its ions' shifts give a polarisation in µC/cm² of 7 in r²SCAN+rVV10, 7.6 in PBEsol and 6 in the LDA. Since the film keeps the shear of its dopants' order, lengths in its plane differ by up to 2.5% in r²SCAN+rVV10 from those of an unsheared film on that electrode, whose permittivity could differ by tens of percent. Its own record lists a doubt.", "r²SCAN+rVV10": 27.1, "PBEsol": 26.1, "LDA": 27.0}, {"member": "Y", "note": "As the cell repeats, its added Y atoms form endless sheets of sites under 4.7 Å apart. By formal charges, its ions' shifts give a polarisation in µC/cm² of 30.1 in r²SCAN+rVV10, 30.5 in PBEsol and 30.9 in the LDA. Since the film keeps the shear of its dopants' order, lengths in its plane differ by up to 4.5% in r²SCAN+rVV10 from those of an unsheared film on that electrode, whose permittivity could differ by tens of percent. Its own record lists a doubt.", "r²SCAN+rVV10": 25.2, "PBEsol": 23.3, "LDA": 26.6}], "agreement": {"margin": 0.4, "all methods": {"on_each_member's_sign": {"agree": 4, "disagree": 0}, "on_each_pair's_order": {"agree": 5, "disagree": 0, "too_close_to_tell": 1}}, "PBEsol against r²SCAN+rVV10": {"on_each_member's_sign": {"agree": 4, "disagree": 0}, "on_each_pair's_order": {"agree": 6, "disagree": 0}, "mean_difference": -1.38, "mean_absolute_difference_as_percent_of_the_mean_size": 6.2, "mean_absolute_difference_in_changes_between_members_as_percent_of_their_mean_size": 7.4}, "LDA against r²SCAN+rVV10": {"on_each_member's_sign": {"agree": 4, "disagree": 0}, "on_each_pair's_order": {"agree": 5, "disagree": 0, "too_close_to_tell": 1}, "mean_difference": 0.025, "mean_absolute_difference_as_percent_of_the_mean_size": 3.1, "mean_absolute_difference_in_changes_between_members_as_percent_of_their_mean_size": 14.6}}}, {"quantity": "the permittivity between fields of ±1 MV/cm normal to the film", "methods_and_checks": ["DFT in VASP at 0 K, in small ordered cells, from structures that the learned potential PET-MAD proposed. Each functional has its own relaxations. Of the checks against measurements that bear on such cells, r²SCAN+rVV10 passed none and missed 1, as the members' records say. A doped cell is one arrangement in one shape of cell, either of which can decide the sign of a change."], "members": [{"member": "Al", "note": "As the cell repeats, its added Al atoms form endless sheets of sites under 4.7 Å apart. Since the film keeps the shear of its dopants' order, lengths in its plane differ by up to 1.2% in r²SCAN+rVV10 from those of an unsheared film on that electrode, whose permittivity could differ by tens of percent. Its own record lists a doubt.", "r²SCAN+rVV10": 59.5, "PBEsol": 67.2, "LDA": 59.4}, {"member": "Ga", "note": "As the cell repeats, its added Ga atoms form endless rows of sites under 4.7 Å apart. Since the film keeps the shear of its dopants' order, lengths in its plane differ by up to 1.3% in r²SCAN+rVV10 from those of an unsheared film on that electrode, whose permittivity could differ by tens of percent. Its own record lists a doubt.", "r²SCAN+rVV10": 75.5, "PBEsol": 87.5, "LDA": 75.1}, {"member": "Sc", "note": "As the cell repeats, its added Sc atoms form endless sheets of sites under 4.7 Å apart. Since the film keeps the shear of its dopants' order, lengths in its plane differ by up to 2.5% in r²SCAN+rVV10 from those of an unsheared film on that electrode, whose permittivity could differ by tens of percent. Its own record lists a doubt.", "r²SCAN+rVV10": 41.9, "PBEsol": 44.3, "LDA": 41.4}, {"member": "Y", "note": "As the cell repeats, its added Y atoms form endless sheets of sites under 4.7 Å apart. Since the film keeps the shear of its dopants' order, lengths in its plane differ by up to 4.5% in r²SCAN+rVV10 from those of an unsheared film on that electrode, whose permittivity could differ by tens of percent. Its own record lists a doubt.", "r²SCAN+rVV10": 45.7, "PBEsol": 50.5, "LDA": 44.2}], "agreement": {"margin": 2.3, "all methods": {"on_each_member's_sign": {"agree": 4, "disagree": 0}, "on_each_pair's_order": {"agree": 6, "disagree": 0}}, "PBEsol against r²SCAN+rVV10": {"on_each_member's_sign": {"agree": 4, "disagree": 0}, "on_each_pair's_order": {"agree": 6, "disagree": 0}, "mean_difference": 6.72, "mean_absolute_difference_as_percent_of_the_mean_size": 12.1, "mean_absolute_difference_in_changes_between_members_as_percent_of_their_mean_size": 27.7}, "LDA against r²SCAN+rVV10": {"on_each_member's_sign": {"agree": 4, "disagree": 0}, "on_each_pair's_order": {"agree": 6, "disagree": 0}, "mean_difference": -0.625, "mean_absolute_difference_as_percent_of_the_mean_size": 1.1, "mean_absolute_difference_in_changes_between_members_as_percent_of_their_mean_size": 3.8}}}, {"quantity": "the gap, in eV", "methods_and_checks": ["DFT in VASP at 0 K, in small ordered cells, from structures that the learned potential PET-MAD proposed. Each functional has its own relaxations, but for the hybrids and any G₀W₀, which are on the r²SCAN+rVV10 structures. Of the checks against measurements that bear on such cells, HSE06 passed 1 and missed none, as the members' records say. A doped cell is one arrangement in one shape of cell, either of which can decide the sign of a change."], "members": [{"member": "Al", "note": "As the cell repeats, its added Al atoms form endless sheets of sites under 4.7 Å apart. Since the film keeps the shear of its dopants' order, lengths in its plane differ by up to 1.2% in r²SCAN+rVV10 from those of an unsheared film on that electrode, whose permittivity could differ by tens of percent. Its own record lists a doubt.", "r²SCAN+rVV10": 2.57, "PBEsol": 2.18, "LDA": 2.15, "HSE06": 3.81, "dielectric-dependent hybrid": 3.78}, {"member": "Ga", "note": "As the cell repeats, its added Ga atoms form endless rows of sites under 4.7 Å apart. Since the film keeps the shear of its dopants' order, lengths in its plane differ by up to 1.3% in r²SCAN+rVV10 from those of an unsheared film on that electrode, whose permittivity could differ by tens of percent. Its own record lists a doubt.", "r²SCAN+rVV10": 2.47, "PBEsol": 2.08, "LDA": 2.05, "HSE06": 3.72, "dielectric-dependent hybrid": 3.55}, {"member": "Sc", "note": "As the cell repeats, its added Sc atoms form endless sheets of sites under 4.7 Å apart. Since the film keeps the shear of its dopants' order, lengths in its plane differ by up to 2.5% in r²SCAN+rVV10 from those of an unsheared film on that electrode, whose permittivity could differ by tens of percent. Its own record lists a doubt.", "r²SCAN+rVV10": 2.7, "PBEsol": 2.33, "LDA": 2.28, "HSE06": 3.95, "dielectric-dependent hybrid": 3.88}, {"member": "Y", "note": "As the cell repeats, its added Y atoms form endless sheets of sites under 4.7 Å apart. Since the film keeps the shear of its dopants' order, lengths in its plane differ by up to 4.5% in r²SCAN+rVV10 from those of an unsheared film on that electrode, whose permittivity could differ by tens of percent. Its own record lists a doubt.", "r²SCAN+rVV10": 3.02, "PBEsol": 2.64, "LDA": 2.61, "HSE06": 4.24, "dielectric-dependent hybrid": 4.25}], "agreement": {"margin": 0.02, "all methods": {"on_each_member's_sign": {"agree": 4, "disagree": 0}, "on_each_pair's_order": {"agree": 6, "disagree": 0}}, "PBEsol against r²SCAN+rVV10": {"on_each_member's_sign": {"agree": 4, "disagree": 0}, "on_each_pair's_order": {"agree": 6, "disagree": 0}, "mean_difference": -0.382, "mean_absolute_difference_as_percent_of_the_mean_size": 14.2, "mean_absolute_difference_in_changes_between_members_as_percent_of_their_mean_size": 3.9}, "LDA against r²SCAN+rVV10": {"on_each_member's_sign": {"agree": 4, "disagree": 0}, "on_each_pair's_order": {"agree": 6, "disagree": 0}, "mean_difference": -0.418, "mean_absolute_difference_as_percent_of_the_mean_size": 15.5, "mean_absolute_difference_in_changes_between_members_as_percent_of_their_mean_size": 1.7}, "HSE06 against r²SCAN+rVV10": {"on_each_member's_sign": {"agree": 4, "disagree": 0}, "on_each_pair's_order": {"agree": 6, "disagree": 0}, "mean_difference": 1.24, "mean_absolute_difference_as_percent_of_the_mean_size": 46.1, "mean_absolute_difference_in_changes_between_members_as_percent_of_their_mean_size": 5.6}, "dielectric-dependent hybrid against r²SCAN+rVV10": {"on_each_member's_sign": {"agree": 4, "disagree": 0}, "on_each_pair's_order": {"agree": 6, "disagree": 0}, "mean_difference": 1.17, "mean_absolute_difference_as_percent_of_the_mean_size": 43.7, "mean_absolute_difference_in_changes_between_members_as_percent_of_their_mean_size": 27.0}}}]}